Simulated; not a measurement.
{"formula": "Sr3In2O5F2", "space_group": "I4/mmm", "property": "large polarons", "method": {"name": "r²SCAN, by Fröhlich's model and Feynman's solution of it, from the band masses, the Born charges and the vibrations at Γ", "program": "dft", "known_error": "In our tests on six simple semiconductors and halides, the electrons' coupling lay within 20% of the value that follows from measurements in five (listed by Devreese, arXiv:cond-mat/0004497) and was half of it in CuCl (whose measured phonon we took from memory), and holes, edges of d or f bands and compounds of Pb, Bi or Po weren't tested."}, "notes": ["Spin–orbit coupling is left out. Where an edge is made of the levels of In, other than s levels, it can change that carrier's mass severalfold, and the other values change with the mass.", "Masses are in electron masses, at the polar phonons' energy from each band edge, and α is the Fröhlich coupling. The model leaves out short-range forces, which can trap a carrier whatever its α.", "Here k is in the reciprocal vectors of the cell that is given.", "The remaining notes are on the crystal's structure and ground state.", "The gap of an oxide of Zn, Cd, In or tetravalent Sn in r²SCAN is often half the real one."], "caution": "Some of these results are doubtful; see the notes after them.", "structure": {"cell": {"a": 4.146, "c": 21.569}, "sites": [["Sr", "2a", 0, 0, 0], ["Sr", "4e", 0, 0, 0.1762], ["In", "4e", 0, 0, 0.4036], ["O", "2b", 0, 0, 0.5], ["O", "8g", 0, 0.5, 0.1089], ["F", "4e", 0, 0, 0.2893]], "relaxed_in": "r²SCAN", "starting_structure": "a guess, made by putting other elements into a known structure and scaling its cell"}, "values": {"electron_frohlich_coupling": null, "electron_polaron_binding_meV": null, "electron_polaron_mass_m_e": null, "hole_frohlich_coupling": null, "hole_polaron_binding_meV": null, "hole_polaron_mass_m_e": null, "mean_longitudinal_polar_phonon_meV": null}, "ground_state": {"method": "r²SCAN", "program": "dft", "energy_above_hull_meV_per_atom": 108, "magnetic_order": "none"}, "notes_on_the_results": {"notes": ["A vibration at Γ is imaginary, at 80i cm⁻¹, so the crystal would distort. That vibration's kinetic energy is 63% Sr and 35% O.", "ε∞ is 3.30. What follows is for the undistorted crystal, and leaves out any vibration that stays imaginary with the long wave's own field. By the others, 1/ε∞ − 1/ε₀, as a mean over directions, is 0.309. The longitudinal polar modes that screen most lie between 14 and 87 meV. One mean stands for them only roughly. Of all this, only ε∞ counts as a value.", "Electrons, at Γ: the conductivity mass is 0.34, and α uses ⟨√m⟩² = 0.35. Summed over the polar modes, α is 3.98, and with a mean phonon of 33 meV the length √(ħ/2mω) is 18.1 Å. The polaron is bound by 140 meV, and its mass is 0.91. None of these numbers for the electrons counts as a value, since the crystal would distort.", "Holes, at the zone-boundary point k = (0.5, 0.5, 0): the conductivity mass is 0.85, and α uses ⟨√m⟩² = 1.1, over 2 bands. Summed over the polar modes, α is 6.88, and with a mean phonon of 34 meV the length √(ħ/2mω) is 10.1 Å. The polaron is bound by 269 meV, and its mass is 110. With the band's anisotropy, the coupling is taken to add to the polaron's mass as α = 10.30 would in a round band. The bands' mixing, which is left out, would make the polaron heavier. By direction and band, the masses run from about 0.52 to 14 or more, so one mass stands for them only roughly. The polaron's binding and mass are unsure, since so strongly coupled a carrier may well trap itself and hop, which a large polaron's model doesn't describe. None of these numbers for the holes counts as a value, since the crystal would distort."]}, "run_times": {"this_property": ["r²SCAN DFPT Γ-point phonons, permittivity and Born charges with their ground state (12 atoms, 64 k-points, further k-points of its own for the field's response): 41 s on 16 vCPUs (Intel Xeon).", "r²SCAN single point with band energies, 2 runs (12 atoms, 64 k-points): 15 s (bands at 42 k-points) and 16 s (bands at 49 k-points) on 4 vCPUs (Intel Xeon).", "Together these used 13 vCPU-minutes."]}}